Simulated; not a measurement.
{"formula": "Hf3Ni2PtZn3", "space_group": "P-62m", "property": "optical response and colour of a metal", "method": {"name": "r²SCAN", "program": "dft", "known_error": "In our tests on 21 metals, its reflectance near 633 nm missed the measured one by 4 percentage points in the median, but by 19 to 28 in copper, TiN and AuAl₂, and in an earlier test by 38 in VN."}, "notes": ["The spectrum is that of independent particles, without local fields or spin–orbit coupling. The free electrons' damping isn't calculated, but taken as 0.1 eV. The transitions between bands are smeared by 0.1 eV, and their lifetimes, which would smooth peaks and dips, are left out.", "A reflectance is a flat surface's at normal incidence, and the colour is that of its mirror reflection in daylight. They and ε are means over polarisations. The film is free-standing and has that mean ε, and the sunlight is AM1.5G. The sphere is far smaller than the wavelength, and a value for a range is a mean over photon energy. The dip is the lowest clear local minimum from 390 to 750 nm, and its place is only rough.", "The lowest plasmon is taken as the first energy at which ε₁ rises through zero with an ε₂ under 2, or under 5 if that zero is sharp. The strongest peak of energy loss can lie far higher. Over 8 eV ε₁ often grazes zero, so the plasmon can be many eV wide, and another zero could have counted. Its energy hasn't been tested against measurement."], "values": {"unscreened_plasma_energy_of_free_electrons_eV": 4.0, "least_unscreened_plasma_energy_over_polarisations_eV": 3.31, "polarisation_of_plasmon_and_onset": "along c", "lowest_plasmon_eV": 13.86, "interband_onset_eV": null, "reflectance_percent": {"450 nm": 56, "550 nm": 56, "633 nm": 46, "650 nm": 43}, "permittivity_at_633_nm": {"ε1": 14, "ε2": 17}, "dip_in_reflectance": {"wavelength_nm": 690, "reflectance_percent": 37}, "interband_ε2": {"0.5 eV": 91, "0.75 eV": 48, "1 eV": 25, "1.25 eV": 18, "1.5 eV": 18, "2 eV": 19, "3 eV": 14, "5 eV": 7.6}, "colour_CIELAB": {"L*": 79, "a*": -7, "b*": -1, "C*": 7}, "sunlight_absorbed_by_an_opaque_piece_percent": 43, "daylight_through_a_10_nm_film_percent": 18, "width_of_hyperbolic_range_eV": 0.0, "absorption_of_a_small_sphere_in_water_um2_per_um3": {"400 to 700 nm": 13, "700 to 1350 nm": 7.5}, "mean_interband_ε2_from_800_to_2500_nm": 35}, "structure": {"cell": {"a": 6.913, "c": 3.421}, "sites": [["Hf", "3f", 0.4038, 0, 0], ["Ni", "2d", "1/3", "2/3", 0.5], ["Pt", "1a", 0, 0, 0], ["Zn", "3g", 0.7239, 0, 0.5]], "relaxed_in": "r²SCAN", "starting_structure": "a calculated one from the Open Quantum Materials Database"}, "ground_state": {"method": "r²SCAN", "program": "dft", "energy_above_hull_meV_per_atom": 33, "magnetic_order": "none"}, "notes_on_the_results": {"notes": ["The free electrons' plasma energy is 4.00 eV (3.3 across c and 5.1 along c). The plasmon is given for light polarised along c, where the crystal conducts best. That polarisation's ε₁ first rises through zero at 1.73 eV, but with an ε₂ of 7.8 that is too damped to count as a plasmon. The lowest zero that is sharp, or has little loss, is the plasmon at 13.86 eV.", "Up to 8 eV, the mean ε₂ of the transitions between bands has local peaks of 27 at 2.3 eV and 9.3 at 5.8 eV. For light polarised along c, the ε₂ of the transitions between bands is already over 1 at 0.3 eV, the lowest energy that is looked at, so no onset is given. A clear window, in which it stays under 1 just above the plasmon, is looked for only where the plasmon lies under 5 eV.", "At 633 nm, depending on the polarisation, it reflects 48% across c and 41% along c, a contrast of 6 points by the unrounded values.", "Between 0.5 and 5 eV, a small sphere of it in water absorbs with its most prominent peak at 1.70 eV, where its cross-section for each volume is 14 μm² per μm³ and ε is −2.0 + 8.3i for the polarisation that absorbs most. By 5 eV that cross-section has risen further, to 62. The sphere's plasmon needs ε₁ near −3.5 and a small ε₂.", "From 5.07 eV to 5.62 eV, ε₁ is negative for one polarisation and positive for another, and that is the widest of several such stretches. But to count as hyperbolic it has to be larger in size than ε₂ in both, and no such range is 0.05 eV wide. Within that stretch it comes nearest at 5.32 eV, where ε is 0.97 + 7.8i across c and −2.1 + 7.4i along c."]}, "run_times": {"this_property": ["r²SCAN single point with independent-particle optics (9 atoms, 637 k-points, 161 bands, k·p interpolation between the k-points): 1.9 min on 4 vCPUs (AMD EPYC)."]}}